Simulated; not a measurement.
{"formula": "CuSn(NH3)2(OH)6", "space_group": "P-1", "property": "altermagnetism and spin splitting", "method": {"name": "r²SCAN+U+rVV10 (U = 3 eV on Cu)", "program": "dft", "known_error": "Its classing of a given order agreed with a second analysis for all 137 antiferromagnets in our tests, so it is as sure as the calculated order and structure."}, "notes": ["The values leave out spin–orbit coupling.", "The remaining notes are on the crystal's structure and ground state.", "In our tests on ten oxides and oxychlorides of divalent Cu, the gap in r²SCAN with a U missed measured ones by 0.4 eV on average, and was from 1.0 too narrow to 0.4 too wide.", "r²SCAN+U+rVV10 can choose the wrong magnetic order, or give one to a crystal that really has none."], "caution": "The crystal's structure or ground state is in some doubt; see the notes after the results.", "structure": {"cell": {"a": 4.805, "b": 5.53, "c": 6.551, "alpha": 107.05, "beta": 91.71, "gamma": 93.3}, "sites": [["N", "2i", 0.2549, 0.3109, 0.0531], ["H", "2i", 0.1839, 0.4754, 0.1469], ["H", "2i", 0.2299, 0.6528, 0.6296], ["H", "2i", 0.2885, 0.3383, 0.907], ["H", "2i", 0.3983, 0.9756, 0.2485], ["H", "2i", 0.4261, 0.2945, 0.5438], ["H", "2i", 0.4431, 0.292, 0.1202], ["Cu", "1a", 0, 0, 0], ["Sn", "1b", 0, 0, 0.5], ["O", "2i", 0.2123, 0.8859, 0.2171], ["O", "2i", 0.2474, 0.3303, 0.6091], ["O", "2i", 0.2785, 0.8353, 0.6549]], "relaxed_in": "r²SCAN+U+rVV10 (U = 3 eV on Cu)", "starting_structure": "a measured one from the Crystallography Open Database"}, "values": {"is_altermagnet": false, "largest_spin_moment_within_a_sphere_μB": 0.7}, "ground_state": {"method": "r²SCAN+U+rVV10", "program": "dft", "energy_above_hull_meV_per_atom": 12, "magnetic_order": "antiferromagnetic"}, "notes_on_the_results": {"notes": ["In the calculated order, spins are parallel out to 4.81 Å, and opposed in all of the Cu–Cu pairs at 5.53 Å and in none at 6.55 Å. The real crystal's pattern can be another.", "It isn't an altermagnet, since a translation takes one spin's atoms to the other's, which makes the two spins' bands the same at every k-point. None of the orders that were searched is one.", "The remaining notes are on the crystal's structure and ground state.", "The lowest calculated mixture of competing phases rests on the fitted energy of Cu, with which that metal's compounds are usually off by 0.1 eV for each of its atoms, and seldom by over 0.3. Alloys and other metal-rich compounds of Cu are left out in r²SCAN+U+rVV10, and one of them might lower the mixture."]}}